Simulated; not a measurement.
{"pair": "Be–Nb", "atomic_numbers": [4, 41], "series": ["Short-range repulsion between Be and another atom", "Short-range repulsion between Nb and another atom"], "about": "The energy of two neutral atoms as they're pushed together, over that of the separate atoms in the same method. It sets how an ion scatters and slows in plasma etching, sputtering and implantation. Each value is that of the lowest electronic state found with the nuclei at rest. A real collision can be too fast to stay in that state, and can eject electrons, and in a solid the neighbours change the last few eV.", "method": "All-electron calculations in PySCF, spin-unrestricted, with scalar relativity (spin-free X2C), Gaussian nuclei, density fitting and no spin–orbit coupling. The basis is Dyall's uncontracted all-electron triple-zeta one, to which we added even-tempered diffuse functions, and d and f functions in its gaps. It has no counterpoise correction. Of the functionals, r²SCAN is the main one, and only ωB97M-V has a term for dispersion.", "search": "At each distance r²SCAN searched the spins and the numbers of filled σ, π, δ and φ orbitals, in the like double-zeta basis, with real orbitals and the symmetry C2v. It moved one electron at a time, tried the neighbouring distances' configurations and orbitals, and tried opposite spins on the two atoms. The other methods ranked up to twelve of its configurations within 2 eV of its lowest, in that basis. Its own lowest few and each of theirs were then run in the triple-zeta basis, where each method gives its lowest. They all start from r²SCAN's orbitals, so they can miss a state that it puts higher or lacks, as where Hartree–Fock would part the two spins further, or slide into another of the same symmetry. No solution's stability was tested, so one may be a saddle point, and too high. For each free atom, up to eight within 2 eV were run in every method. A d-block atom was also run from every high-spin filling of its s and d orbitals, and of their hybrids. Under about 100 eV, Hartree–Fock then made a like search of its own for the pair, and gives the lower of its two results. MP2 and CCSD(T) weren't run on that search's states.", "correlated_methods": "CCSD(T) is unrestricted MP2 in the triple-zeta basis, plus the difference between CCSD(T) and MP2 in the double-zeta one, without its highest empty orbitals. For the pair it's the lowest over the configurations that are lowest in r²SCAN, ωB97M-V or MP2. A run with an amplitude over 0.6 has broken down, and isn't counted, for the pair or for an atom. CCSD(T) also needs the same Hartree–Fock determinant in both bases. So under 100 eV it isn't given where a jump in the difference between their MP2 correlation energies suggests otherwise, as at about 0.2% of points. MP2 and CCSD(T) correlate the outer 35 of the 45 electrons, and are given only at distances where a gap still lies between those and the rest. In MP2 tests of four heavy pairs that freeze shallow shells, that raised the repulsion by up to 4% at 20 to 110 eV, and by up to 16% at a few eV.", "formulas": "ZBL, Kr–C and Molière aren't calculations of this pair. They're the general screened Coulomb formulas that simulators of sputtering and implantation use, with the last two on Firsov's screening length, as in SDTrimSP's manual (Mutzke et al., report IPP 2019-02).", "numerical_checks": "A sample of 89 pairs was searched again, about twice as widely. Atoms with open d shells are the hardest to search, and there is one such atom in 39 of those pairs, and two in 14. Of the sample's 1845 distances, the second search was over 0.05 eV lower at 5 (at worst by 0.08 eV, for Mg–La at 2.2 Å, or 4% of its energy of 2.11 eV), and the first at 4 (at worst by 0.12 eV, for Br–Zr at 2 Å, or 7.1% of its energy of -1.67 eV). At 24 test geometries of 12 pairs, a much finer grid, exact integrals on the same density, and dropping fewer nearly dependent functions each moved r²SCAN's repulsion by at most 0.004 eV, and at most 0.7%.", "lab_check": "This sort of pair hasn't been checked against measurements, which we have only for pairs of noble gases. Pairs of noble gases missed our check against 26 curves of 14 pairs, which were fitted to the scattering of fast beams between 1954 and 1974, and mostly come from one review (Leonas, Sov. Phys. Usp. 15, 266 (1973)). At the middles of those curves, from 0.4 to 78 eV, r²SCAN's closest approach is off by a mean 5.4% (the mark was 5%, the signed mean is +3.7% and the worst 13%), CCSD(T)'s by 5.4% and the ZBL formula's by 9.7%. In its changes between pairs, of a mean 0.61 Å, r²SCAN is off by 21% (the mark was a third), with the right sign in 219 of the 222 over 0.1 Å.", "free_atoms_in_r²SCAN": {"Be": {"spin": 0, "highest_filled_level_eV": -5.75}, "Nb": {"spin": 5, "highest_filled_level_eV": -3.63}}, "energies_eV": [{"distance_Å": 0.1, "r²SCAN": 11191.3, "LDA": 11185.4, "PBE0": 11189.8, "ωB97M-V": 11191.3, "Hartree–Fock": 11195.9, "MP2": 11190.5, "CCSD(T)": 11191.4, "ZBL": 11399.9, "Kr–C": 11366.2, "Molière": 10861.1}, {"distance_Å": 0.125, "r²SCAN": 7714.6, "LDA": 7709.1, "PBE0": 7713.2, "ωB97M-V": 7714.5, "Hartree–Fock": 7718.7, "MP2": 7713.4, "CCSD(T)": 7714.3, "ZBL": 7901.6, "Kr–C": 7854.1, "Molière": 7518.8}, {"distance_Å": 0.15, "r²SCAN": 5574.0, "LDA": 5569.1, "PBE0": 5572.8, "ωB97M-V": 5573.8, "Hartree–Fock": 5577.8, "MP2": 5572.6, "CCSD(T)": 5573.5, "ZBL": 5749.5, "Kr–C": 5709.7, "Molière": 5474.6}, {"distance_Å": 0.2, "r²SCAN": 3246.3, "LDA": 3241.4, "PBE0": 3245.4, "ωB97M-V": 3246.2, "Hartree–Fock": 3250.7, "MP2": 3245.1, "CCSD(T)": 3246.0, "ZBL": 3343.7, "Kr–C": 3333.7, "Molière": 3215.7}, {"distance_Å": 0.25, "r²SCAN": 2107.3, "LDA": 2101.6, "PBE0": 2106.6, "ωB97M-V": 2107.6, "Hartree–Fock": 2113.3, "MP2": 2107.0, "CCSD(T)": 2108.0, "ZBL": 2109.7, "Kr–C": 2121.9, "Molière": 2074.2}, {"distance_Å": 0.3, "r²SCAN": 1445.2, "LDA": 1439.9, "PBE0": 1445.0, "ωB97M-V": 1445.9, "Hartree–Fock": 1452.3, "MP2": 1445.8, "CCSD(T)": 1446.9, "ZBL": 1405.6, "Kr–C": 1428.1, "Molière": 1426.2}, {"distance_Å": 0.35, "r²SCAN": 1008.1, "LDA": 1003.7, "PBE0": 1007.9, "ωB97M-V": 1008.5, "Hartree–Fock": 1013.7, "MP2": 1008.3, "CCSD(T)": 1009.1, "ZBL": 974.7, "Kr–C": 999.6, "Molière": 1026.4}, {"distance_Å": 0.4, "r²SCAN": 715.1, "LDA": 711.4, "PBE0": 714.9, "ωB97M-V": 715.1, "Hartree–Fock": 719.7, "MP2": 714.8, "CCSD(T)": 715.3, "ZBL": 697.4, "Kr–C": 720.6, "Molière": 763.9}, {"distance_Å": 0.45, "r²SCAN": 517.8, "LDA": 514.3, "PBE0": 517.6, "ωB97M-V": 517.6, "Hartree–Fock": 521.9, "MP2": 517.3, "CCSD(T)": 517.7, "ZBL": 511.7, "Kr–C": 531.7, "Molière": 582.8}, {"distance_Å": 0.5, "r²SCAN": 383.2, "LDA": 379.9, "PBE0": 383.0, "ωB97M-V": 383.0, "Hartree–Fock": 387.0, "MP2": 382.6, "CCSD(T)": 383.1, "ZBL": 383.3, "Kr–C": 399.8, "Molière": 453.2}, {"distance_Å": 0.6, "r²SCAN": 222.8, "LDA": 219.7, "PBE0": 222.6, "ωB97M-V": 222.6, "Hartree–Fock": 226.4, "MP2": 222.4, "CCSD(T)": 222.8, "ZBL": 226.2, "Kr–C": 236.7, "Molière": 285.3}, {"distance_Å": 0.7, "r²SCAN": 136.6, "LDA": 133.8, "PBE0": 136.4, "ωB97M-V": 136.4, "Hartree–Fock": 140.2, "MP2": 136.4, "CCSD(T)": 136.8, "ZBL": 140.4, "Kr–C": 147.1, "Molière": 186.3}, {"distance_Å": 0.8, "r²SCAN": 85.14, "LDA": 82.47, "PBE0": 84.9, "ωB97M-V": 84.86, "Hartree–Fock": 88.45, "MP2": 84.9, "CCSD(T)": 85.34, "ZBL": 90.6, "Kr–C": 94.86, "Molière": 124.7}, {"distance_Å": 0.9, "r²SCAN": 52.87, "LDA": 50.42, "PBE0": 52.6, "ωB97M-V": 52.52, "Hartree–Fock": 55.91, "MP2": 52.61, "CCSD(T)": 53.0, "ZBL": 60.2, "Kr–C": 63.03, "Molière": 84.93}, {"distance_Å": 1.0, "r²SCAN": 32.77, "LDA": 30.53, "PBE0": 32.51, "ωB97M-V": 32.38, "Hartree–Fock": 35.61, "MP2": 32.52, "CCSD(T)": 32.84, "ZBL": 40.95, "Kr–C": 42.88, "Molière": 58.62}, {"distance_Å": 1.1, "r²SCAN": 20.5, "LDA": 18.47, "PBE0": 20.29, "ωB97M-V": 20.13, "Hartree–Fock": 23.22, "MP2": 20.31, "CCSD(T)": 20.55, "ZBL": 28.4, "Kr–C": 29.72, "Molière": 40.89}, {"distance_Å": 1.2, "r²SCAN": 13.16, "LDA": 11.31, "PBE0": 13.01, "ωB97M-V": 12.83, "Hartree–Fock": 15.78, "MP2": 13.07, "CCSD(T)": 13.18, "ZBL": 20.03, "Kr–C": 20.91, "Molière": 28.76}, {"distance_Å": 1.3, "r²SCAN": 8.811, "LDA": 7.165, "PBE0": 8.717, "ωB97M-V": 8.541, "Hartree–Fock": 11.31, "MP2": 8.833, "CCSD(T)": 8.817, "ZBL": 14.33, "Kr–C": 14.89, "Molière": 20.37}, {"distance_Å": 1.4, "r²SCAN": 6.105, "LDA": 4.445, "PBE0": 5.916, "ωB97M-V": 5.722, "Hartree–Fock": 8.539, "MP2": 5.936, "CCSD(T)": 5.884, "ZBL": 10.39, "Kr–C": 10.7, "Molière": 14.52}, {"distance_Å": 1.5, "r²SCAN": 4.068, "LDA": 2.543, "PBE0": 3.905, "ωB97M-V": 3.749, "Hartree–Fock": 5.937, "MP2": 4.014, "CCSD(T)": 3.847, "ZBL": 7.629, "Kr–C": 7.756, "Molière": 10.4}, {"distance_Å": 1.6, "r²SCAN": 2.478, "LDA": 1.261, "PBE0": 2.561, "ωB97M-V": 2.448, "Hartree–Fock": 4.032, "MP2": 2.794, "CCSD(T)": 2.503, "ZBL": 5.662, "Kr–C": 5.657, "Molière": 7.482}, {"distance_Å": 1.8, "r²SCAN": 0.402, "LDA": -0.307, "PBE0": 0.495, "ωB97M-V": 0.67, "Hartree–Fock": 1.699, "MP2": 0.731, "CCSD(T)": 0.732, "ZBL": 3.216, "Kr–C": 3.057, "Molière": 3.917}, {"distance_Å": 2.0, "r²SCAN": -0.692, "LDA": -1.332, "PBE0": -0.58, "ωB97M-V": -0.37, "Hartree–Fock": 0.566, "MP2": -0.349, "CCSD(T)": -0.326, "ZBL": 1.894, "Kr–C": 1.678, "Molière": 2.077}, {"distance_Å": 2.2, "r²SCAN": -1.082, "LDA": -1.623, "PBE0": -0.939, "ωB97M-V": -0.687, "Hartree–Fock": 0.118, "MP2": -0.843, "CCSD(T)": -0.838, "ZBL": 1.151, "Kr–C": 0.932, "Molière": 1.112}], "closest_approach": {"about": "The turning point of a head-on collision with that energy in the centre-of-mass frame, by interpolating each method's energies.", "values": [{"energy_eV": 1, "distance_Å": {"r²SCAN": 1.728, "LDA": 1.626, "PBE0": 1.739, "ωB97M-V": 1.754, "Hartree–Fock": 1.903, "MP2": 1.766, "CCSD(T)": 1.762, "ZBL": 2.258, "Kr–C": 2.176, "Molière": 2.234}, "formulas'_errors_in_%_of_r²SCAN's_distance": {"ZBL": 30.7, "Kr–C": 25.9, "Molière": 29.3}, "of_the_methods_but_Hartree–Fock": {"spread_in_%_of_r²SCAN's_distance": 8.1, "against_ZBL": "all stop the atoms closer together"}}, {"energy_eV": 3, "distance_Å": {"r²SCAN": 1.564, "LDA": 1.472, "PBE0": 1.565, "ωB97M-V": 1.554, "Hartree–Fock": 1.672, "MP2": 1.582, "CCSD(T)": 1.559, "ZBL": 1.826, "Kr–C": 1.806, "Molière": 1.884}, "formulas'_errors_in_%_of_r²SCAN's_distance": {"ZBL": 16.7, "Kr–C": 15.5, "Molière": 20.4}, "of_the_methods_but_Hartree–Fock": {"spread_in_%_of_r²SCAN's_distance": 7.1, "against_ZBL": "all stop the atoms closer together"}}, {"energy_eV": 10, "distance_Å": {"r²SCAN": 1.267, "LDA": 1.227, "PBE0": 1.265, "ωB97M-V": 1.261, "Hartree–Fock": 1.344, "MP2": 1.268, "CCSD(T)": 1.268, "ZBL": 1.412, "Kr–C": 1.421, "Molière": 1.512}, "formulas'_errors_in_%_of_r²SCAN's_distance": {"ZBL": 11.4, "Kr–C": 12.1, "Molière": 19.3}, "of_the_methods_but_Hartree–Fock": {"spread_in_%_of_r²SCAN's_distance": 3.3, "against_ZBL": "all stop the atoms closer together"}}, {"energy_eV": 30, "distance_Å": {"r²SCAN": 1.019, "LDA": 1.004, "PBE0": 1.017, "ωB97M-V": 1.016, "Hartree–Fock": 1.039, "MP2": 1.017, "CCSD(T)": 1.019, "ZBL": 1.085, "Kr–C": 1.097, "Molière": 1.188}, "formulas'_errors_in_%_of_r²SCAN's_distance": {"ZBL": 6.5, "Kr–C": 7.7, "Molière": 16.6}, "of_the_methods_but_Hartree–Fock": {"spread_in_%_of_r²SCAN's_distance": 1.5, "against_ZBL": "all stop the atoms closer together"}}, {"energy_eV": 100, "distance_Å": {"r²SCAN": 0.766, "LDA": 0.76, "PBE0": 0.765, "ωB97M-V": 0.765, "Hartree–Fock": 0.773, "MP2": 0.765, "CCSD(T)": 0.766, "ZBL": 0.777, "Kr–C": 0.788, "Molière": 0.857}, "formulas'_errors_in_%_of_r²SCAN's_distance": {"ZBL": 1.4, "Kr–C": 2.8, "Molière": 11.9}, "of_the_methods_but_Hartree–Fock": {"spread_in_%_of_r²SCAN's_distance": 0.8, "against_ZBL": "all stop the atoms closer together"}}, {"energy_eV": 300, "distance_Å": {"r²SCAN": 0.544, "LDA": 0.542, "PBE0": 0.543, "ωB97M-V": 0.543, "Hartree–Fock": 0.546, "MP2": 0.543, "CCSD(T)": 0.544, "ZBL": 0.545, "Kr–C": 0.553, "Molière": 0.589}, "formulas'_errors_in_%_of_r²SCAN's_distance": {"ZBL": 0.3, "Kr–C": 1.8, "Molière": 8.3}, "of_the_methods_but_Hartree–Fock": {"spread_in_%_of_r²SCAN's_distance": 0.4, "against_ZBL": "all stop the atoms closer together"}}, {"energy_eV": 1000, "distance_Å": {"r²SCAN": 0.3512, "LDA": 0.3505, "PBE0": 0.3511, "ωB97M-V": 0.3512, "Hartree–Fock": 0.3519, "MP2": 0.3512, "CCSD(T)": 0.3513, "ZBL": 0.3464, "Kr–C": 0.3499, "Molière": 0.3542}, "formulas'_errors_in_%_of_r²SCAN's_distance": {"ZBL": -1.4, "Kr–C": -0.3, "Molière": 0.9}, "of_the_methods_but_Hartree–Fock": {"spread_in_%_of_r²SCAN's_distance": 0.2, "against_ZBL": "all stop the atoms farther apart"}}, {"energy_eV": 3000, "distance_Å": {"r²SCAN": 0.2084, "LDA": 0.2083, "PBE0": 0.2084, "ωB97M-V": 0.2084, "Hartree–Fock": 0.2086, "MP2": 0.2084, "CCSD(T)": 0.2084, "ZBL": 0.2111, "Kr–C": 0.211, "Molière": 0.2074}, "formulas'_errors_in_%_of_r²SCAN's_distance": {"ZBL": 1.3, "Kr–C": 1.2, "Molière": -0.5}, "of_the_methods_but_Hartree–Fock": {"spread_in_%_of_r²SCAN's_distance": 0.1, "against_ZBL": "all stop the atoms closer together"}}]}, "momentum_transfer_cross_section": {"about": "The classical scattering integral of 1 − cos θ over the impact area, at that energy in the centre-of-mass frame, by our own quadrature. A calculated curve counts only where it's positive, so the pair's attraction is left out. The nuclear stopping is the energy that the moving atom loses to one at rest, integrated over the impact area, and so is that area times half its loss in a head-on collision. It's for the elements' mean masses, and leaves out electronic stopping.", "values": [{"energy_eV": 100, "area_Å²": {"r²SCAN": 2.23, "LDA": 2.19, "PBE0": 2.23, "ωB97M-V": 2.22, "Hartree–Fock": 2.28, "MP2": 2.22, "CCSD(T)": 2.23, "ZBL": 2.36, "Kr–C": 2.42, "Molière": 2.88}, "formulas'_errors_in_%_of_r²SCAN's_area": {"ZBL": 5.7, "Kr–C": 8.7, "Molière": 28.9}, "nuclear_stopping": {"Be on Nb": {"energy_in_the_laboratory_eV": 110, "eV_Å²": {"r²SCAN": 39.4, "ZBL": 41.7}}, "Nb on Be": {"energy_in_the_laboratory_eV": 1131, "eV_Å²": {"r²SCAN": 407.0, "ZBL": 430.0}}}}, {"energy_eV": 300, "area_Å²": {"r²SCAN": 1.2, "LDA": 1.19, "PBE0": 1.2, "ωB97M-V": 1.2, "Hartree–Fock": 1.21, "MP2": 1.2, "CCSD(T)": 1.2, "ZBL": 1.21, "Kr–C": 1.25, "Molière": 1.46}, "formulas'_errors_in_%_of_r²SCAN's_area": {"ZBL": 0.8, "Kr–C": 3.9, "Molière": 21.0}, "nuclear_stopping": {"Be on Nb": {"energy_in_the_laboratory_eV": 329, "eV_Å²": {"r²SCAN": 63.8, "ZBL": 64.3}}, "Nb on Be": {"energy_in_the_laboratory_eV": 3393, "eV_Å²": {"r²SCAN": 658.0, "ZBL": 663.0}}}}, {"energy_eV": 1000, "area_Å²": {"r²SCAN": 0.529, "LDA": 0.527, "PBE0": 0.529, "ωB97M-V": 0.529, "Hartree–Fock": 0.531, "MP2": 0.529, "CCSD(T)": 0.529, "ZBL": 0.521, "Kr–C": 0.535, "Molière": 0.576}, "formulas'_errors_in_%_of_r²SCAN's_area": {"ZBL": -1.6, "Kr–C": 1.1, "Molière": 8.8}, "nuclear_stopping": {"Be on Nb": {"energy_in_the_laboratory_eV": 1097, "eV_Å²": {"r²SCAN": 93.6, "ZBL": 92.1}}, "Nb on Be": {"energy_in_the_laboratory_eV": 11309, "eV_Å²": {"r²SCAN": 965.0, "ZBL": 949.0}}}}, {"energy_eV": 3000, "area_Å²": {"r²SCAN": 0.212, "LDA": 0.212, "PBE0": 0.212, "ωB97M-V": 0.212, "Hartree–Fock": 0.213, "MP2": 0.212, "CCSD(T)": 0.213, "ZBL": 0.21, "Kr–C": 0.213, "Molière": 0.212}, "formulas'_errors_in_%_of_r²SCAN's_area": {"ZBL": -0.9, "Kr–C": 0.2, "Molière": -0.2}, "nuclear_stopping": {"Be on Nb": {"energy_in_the_laboratory_eV": 3291, "eV_Å²": {"r²SCAN": 113.0, "ZBL": 112.0}}, "Nb on Be": {"energy_in_the_laboratory_eV": 33927, "eV_Å²": {"r²SCAN": 1160.0, "ZBL": 1150.0}}}}]}, "electronic_states": {"about": "In r²SCAN. The screening is the energy as a share of the bare nuclei's repulsion. The spin is the excess of electrons with one spin over those with the other, or 2S. Where S² is well over S(S + 1), the determinant mixes several spin states, and its spin needn't be the true ground state's. Other methods' spins are given where their lowest configuration's differs. A dipole is positive if the second atom's end is. The next configuration's energy is over the lowest's, and is given only where one that was run lies within 1 eV. It has to differ in its numbers of σ, π, δ or φ electrons, or of doubly filled orbitals.", "values": [{"distance_Å": 0.1, "screening": 0.474, "electrons": "19 σ, 20 π, 6 δ", "spin": 3, "S²": 3.75, "highest_filled_level_eV": -4.35, "dipole_D": 0.59, "next_configuration_eV": 0.88, "starts_tried": 17}, {"distance_Å": 0.125, "screening": 0.408, "electrons": "19 σ, 20 π, 6 δ", "spin": 3, "S²": 3.75, "highest_filled_level_eV": -4.37, "dipole_D": 0.53, "next_configuration_eV": 0.98, "starts_tried": 18}, {"distance_Å": 0.15, "screening": 0.354, "electrons": "19 σ, 20 π, 6 δ", "spin": 3, "S²": 3.75, "highest_filled_level_eV": -4.39, "dipole_D": 0.51, "next_configuration_eV": 0.94, "starts_tried": 17}, {"distance_Å": 0.2, "screening": 0.275, "electrons": "19 σ, 20 π, 6 δ", "spin": 3, "S²": 3.75, "highest_filled_level_eV": -4.47, "dipole_D": 0.53, "next_configuration_eV": 0.88, "starts_tried": 17}, {"distance_Å": 0.25, "screening": 0.223, "electrons": "19 σ, 20 π, 6 δ", "spin": 3, "S²": 3.75, "highest_filled_level_eV": -4.48, "dipole_D": 0.61, "starts_tried": 16}, {"distance_Å": 0.3, "screening": 0.184, "electrons": "19 σ, 20 π, 6 δ", "spin": 3, "S²": 3.75, "highest_filled_level_eV": -4.43, "dipole_D": 0.62, "starts_tried": 15}, {"distance_Å": 0.35, "screening": 0.149, "electrons": "19 σ, 20 π, 6 δ", "spin": 3, "S²": 3.75, "highest_filled_level_eV": -3.72, "dipole_D": 0.55, "next_configuration_eV": 0.87, "starts_tried": 18}, {"distance_Å": 0.4, "screening": 0.121, "electrons": "19 σ, 20 π, 6 δ", "spin": 3, "S²": 3.75, "highest_filled_level_eV": -3.2, "dipole_D": 0.56, "spin_in_other_methods": {"ωB97M-V": 1, "MP2": 1, "CCSD(T)": 1}, "next_configuration_eV": 0.19, "starts_tried": 17}, {"distance_Å": 0.45, "screening": 0.0987, "electrons": "20 σ, 20 π, 5 δ", "spin": 1, "S²": 0.76, "highest_filled_level_eV": -4.53, "dipole_D": 1.61, "next_configuration_eV": 0.44, "starts_tried": 14}, {"distance_Å": 0.5, "screening": 0.0811, "electrons": "20 σ, 20 π, 5 δ", "spin": 1, "S²": 0.76, "highest_filled_level_eV": -4.55, "dipole_D": 1.95, "starts_tried": 14}, {"distance_Å": 0.6, "screening": 0.0566, "electrons": "20 σ, 20 π, 5 δ", "spin": 1, "S²": 0.76, "highest_filled_level_eV": -3.98, "dipole_D": 2.65, "starts_tried": 13}, {"distance_Å": 0.7, "screening": 0.0405, "electrons": "20 σ, 20 π, 5 δ", "spin": 1, "S²": 0.76, "highest_filled_level_eV": -3.73, "dipole_D": 3.21, "starts_tried": 12}, {"distance_Å": 0.8, "screening": 0.0288, "electrons": "20 σ, 20 π, 5 δ", "spin": 1, "S²": 0.76, "highest_filled_level_eV": -3.69, "dipole_D": 3.58, "starts_tried": 13}, {"distance_Å": 0.9, "screening": 0.0201, "electrons": "20 σ, 20 π, 5 δ", "spin": 1, "S²": 0.77, "highest_filled_level_eV": -3.76, "dipole_D": 3.79, "starts_tried": 14}, {"distance_Å": 1.0, "screening": 0.0139, "electrons": "20 σ, 20 π, 5 δ", "spin": 1, "S²": 0.78, "highest_filled_level_eV": -3.89, "dipole_D": 3.9, "starts_tried": 14}, {"distance_Å": 1.1, "screening": 0.00955, "electrons": "20 σ, 20 π, 5 δ", "spin": 1, "S²": 0.8, "highest_filled_level_eV": -4.05, "dipole_D": 3.94, "starts_tried": 16}, {"distance_Å": 1.2, "screening": 0.00669, "electrons": "20 σ, 20 π, 5 δ", "spin": 1, "S²": 0.84, "highest_filled_level_eV": -4.24, "dipole_D": 3.92, "starts_tried": 14}, {"distance_Å": 1.3, "screening": 0.00485, "electrons": "20 σ, 20 π, 5 δ", "spin": 1, "S²": 0.94, "highest_filled_level_eV": -4.44, "dipole_D": 3.81, "next_configuration_eV": 0.45, "starts_tried": 20}, {"distance_Å": 1.4, "screening": 0.00362, "electrons": "21 σ, 20 π, 4 δ", "spin": 1, "S²": 0.94, "highest_filled_level_eV": -4.75, "dipole_D": 2.28, "next_configuration_eV": 0.05, "starts_tried": 20}, {"distance_Å": 1.5, "screening": 0.00258, "electrons": "21 σ, 20 π, 4 δ", "spin": 1, "S²": 0.97, "highest_filled_level_eV": -4.78, "dipole_D": 2.52, "spin_in_other_methods": {"Hartree–Fock": 5}, "next_configuration_eV": 0.07, "starts_tried": 22}, {"distance_Å": 1.6, "screening": 0.00168, "electrons": "21 σ, 19 π, 5 δ", "spin": 3, "S²": 4.02, "highest_filled_level_eV": -4.46, "dipole_D": 3.12, "spin_in_other_methods": {"LDA": 1, "ωB97M-V": 1, "Hartree–Fock": 5, "CCSD(T)": 1}, "next_configuration_eV": 0.21, "starts_tried": 20}, {"distance_Å": 1.8, "screening": 0.000306, "electrons": "21 σ, 18 π, 6 δ", "spin": 5, "S²": 9.04, "highest_filled_level_eV": -3.68, "dipole_D": 3.07, "next_configuration_eV": 0.13, "starts_tried": 20}, {"distance_Å": 2.0, "screening": -0.000586, "electrons": "21 σ, 18 π, 6 δ", "spin": 5, "S²": 9.05, "highest_filled_level_eV": -3.53, "dipole_D": 2.47, "next_configuration_eV": 0.27, "starts_tried": 20}, {"distance_Å": 2.2, "screening": -0.00101, "electrons": "21 σ, 18 π, 6 δ", "spin": 5, "S²": 9.07, "highest_filled_level_eV": -3.46, "dipole_D": 1.84, "next_configuration_eV": 0.03, "starts_tried": 19}]}, "convergence_with_the_basis": [{"distance_Å": 0.2, "r²SCAN_eV": {"double_zeta": 3258.6, "triple_zeta": 3246.3, "quadruple_zeta": 3245.3}, "triple_over_quadruple_in_%": 0.0}, {"distance_Å": 0.5, "r²SCAN_eV": {"double_zeta": 384.2, "triple_zeta": 383.2, "quadruple_zeta": 383.0}, "triple_over_quadruple_in_%": 0.0}, {"distance_Å": 1.0, "r²SCAN_eV": {"double_zeta": 33.08, "triple_zeta": 32.77, "quadruple_zeta": 32.68}, "triple_over_quadruple_in_%": 0.3}, {"distance_Å": 1.6, "r²SCAN_eV": {"double_zeta": 2.572, "triple_zeta": 2.478, "quadruple_zeta": 2.461}, "triple_over_quadruple_in_%": 0.7}], "against_VASP": {"about": "How close VASP's PAW files can come. These are other runs than those above: r²SCAN without spin and with Fermi smearing of 0.3 eV, for the pair and its atoms, so that both codes treat spin and occupations alike. The values are free energies. VASP had its PBE-made files, a cubic box of 11 Å and the stated cutoff. Its error is against PySCF with all electrons, and includes those of its frozen cores, its overlapping spheres, its cutoff and its box, and that of PySCF's basis. The box's reached 3.5% in tests with Cs, at 3 eV. VASP's error is given as a percentage only where the all-electron repulsion is over 3 eV. A null is a run that didn't converge or finish, as VASP's may not where its spheres overlap far.", "values": [{"distance_Å": 0.6, "all_electrons_eV": 220.9, "VASP_eV": {"Be and Nb_pv at 400 eV": 149.5, "Be_sv and Nb_sv at 400 eV": 226.0, "Be_sv_GW and Nb_sv_GW at 900 eV": 245.5}, "error_in_%": {"Be and Nb_pv at 400 eV": -32.3, "Be_sv and Nb_sv at 400 eV": 2.3, "Be_sv_GW and Nb_sv_GW at 900 eV": 11.1}}, {"distance_Å": 0.7, "all_electrons_eV": 134.8, "VASP_eV": {"Be and Nb_pv at 400 eV": 97.84, "Be_sv and Nb_sv at 400 eV": 135.7, "Be_sv_GW and Nb_sv_GW at 900 eV": 143.8}, "error_in_%": {"Be and Nb_pv at 400 eV": -27.4, "Be_sv and Nb_sv at 400 eV": 0.7, "Be_sv_GW and Nb_sv_GW at 900 eV": 6.7}}, {"distance_Å": 0.8, "all_electrons_eV": 83.3, "VASP_eV": {"Be and Nb_pv at 400 eV": 63.99, "Be_sv and Nb_sv at 400 eV": 81.74, "Be_sv_GW and Nb_sv_GW at 900 eV": 86.33}, "error_in_%": {"Be and Nb_pv at 400 eV": -23.2, "Be_sv and Nb_sv at 400 eV": -1.9, "Be_sv_GW and Nb_sv_GW at 900 eV": 3.6}}, {"distance_Å": 0.9, "all_electrons_eV": 51.02, "VASP_eV": {"Be and Nb_pv at 400 eV": 41.69, "Be_sv and Nb_sv at 400 eV": 46.91, "Be_sv_GW and Nb_sv_GW at 900 eV": 52.34}, "error_in_%": {"Be and Nb_pv at 400 eV": -18.3, "Be_sv and Nb_sv at 400 eV": -8.1, "Be_sv_GW and Nb_sv_GW at 900 eV": 2.6}}, {"distance_Å": 1.0, "all_electrons_eV": 30.92, "VASP_eV": {"Be and Nb_pv at 400 eV": 27.07, "Be_sv and Nb_sv at 400 eV": 27.03, "Be_sv_GW and Nb_sv_GW at 900 eV": 31.57}, "error_in_%": {"Be and Nb_pv at 400 eV": -12.5, "Be_sv and Nb_sv at 400 eV": -12.6, "Be_sv_GW and Nb_sv_GW at 900 eV": 2.1}}, {"distance_Å": 1.1, "all_electrons_eV": 18.67, "VASP_eV": {"Be and Nb_pv at 400 eV": 17.52, "Be_sv and Nb_sv at 400 eV": 16.45, "Be_sv_GW and Nb_sv_GW at 900 eV": 18.98}, "error_in_%": {"Be and Nb_pv at 400 eV": -6.2, "Be_sv and Nb_sv at 400 eV": -11.9, "Be_sv_GW and Nb_sv_GW at 900 eV": 1.7}}, {"distance_Å": 1.2, "all_electrons_eV": 11.33, "VASP_eV": {"Be and Nb_pv at 400 eV": 11.3, "Be_sv and Nb_sv at 400 eV": 10.64, "Be_sv_GW and Nb_sv_GW at 900 eV": 11.53}, "error_in_%": {"Be and Nb_pv at 400 eV": -0.2, "Be_sv and Nb_sv at 400 eV": -6.1, "Be_sv_GW and Nb_sv_GW at 900 eV": 1.8}}, {"distance_Å": 1.3, "all_electrons_eV": 6.921, "VASP_eV": {"Be and Nb_pv at 400 eV": 7.215, "Be_sv and Nb_sv at 400 eV": 7.001, "Be_sv_GW and Nb_sv_GW at 900 eV": 7.082}, "error_in_%": {"Be and Nb_pv at 400 eV": 4.3, "Be_sv and Nb_sv at 400 eV": 1.2, "Be_sv_GW and Nb_sv_GW at 900 eV": 2.3}}, {"distance_Å": 1.4, "all_electrons_eV": 4.109, "VASP_eV": {"Be and Nb_pv at 400 eV": 4.402, "Be_sv and Nb_sv at 400 eV": 4.362, "Be_sv_GW and Nb_sv_GW at 900 eV": 4.214}, "error_in_%": {"Be and Nb_pv at 400 eV": 7.2, "Be_sv and Nb_sv at 400 eV": 6.2, "Be_sv_GW and Nb_sv_GW at 900 eV": 2.6}}, {"distance_Å": 1.5, "all_electrons_eV": 2.125, "VASP_eV": {"Be and Nb_pv at 400 eV": 2.347, "Be_sv and Nb_sv at 400 eV": 2.313, "Be_sv_GW and Nb_sv_GW at 900 eV": 2.188}}, {"distance_Å": 1.6, "all_electrons_eV": 0.684, "VASP_eV": {"Be and Nb_pv at 400 eV": 0.843, "Be_sv and Nb_sv at 400 eV": 0.788, "Be_sv_GW and Nb_sv_GW at 900 eV": 0.723}}, {"distance_Å": 1.8, "all_electrons_eV": -1.008, "VASP_eV": {"Be and Nb_pv at 400 eV": -0.928, "Be_sv and Nb_sv at 400 eV": -0.979, "Be_sv_GW and Nb_sv_GW at 900 eV": -0.987}}]}, "run_times": ["a free atom's levels in PySCF, in r²SCAN and then Hartree–Fock, to choose its frozen core, 2 runs (1 atoms): 2 to 13 s each on 16 vCPUs (AMD EPYC).", "all-electron runs of a free atom in PySCF: a search of its configurations in r²SCAN, and then LDA, PBE0, ωB97M-V, Hartree–Fock, MP2 and CCSD(T), 2 runs (1 atoms): 8 to 659 s each on 16 vCPUs (AMD EPYC).", "all-electron runs of the pair at each distance in PySCF: a search of its configurations in r²SCAN, and then LDA, PBE0, ωB97M-V, Hartree–Fock, MP2 and CCSD(T) (2 atoms): 3,415 s on 32 vCPUs (Intel Xeon).", "a search of the pair's configurations, in all-electron Hartree–Fock in PySCF (2 atoms): 1,045 s on 16 vCPUs (AMD EPYC).", "all-electron runs of a free atom in PySCF, from each high-spin filling of its s and d orbitals: r²SCAN, LDA, PBE0, ωB97M-V, Hartree–Fock, MP2 and CCSD(T) (1 atoms): 623 s on 16 vCPUs (AMD EPYC).", "all-electron r²SCAN single points without spin in PySCF, of the pair and its atoms (2 atoms): 66 s on 16 vCPUs (AMD EPYC)."]}